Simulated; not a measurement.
{"formula": "Au3In", "space_group": "I4/mmm", "property": "optical response and colour of a metal", "method": {"name": "r²SCAN", "program": "dft", "known_error": "In our tests on 21 metals, its reflectance near 633 nm missed the measured one by 4 percentage points in the median, but by 19 to 28 in copper, TiN and AuAl₂, and in an earlier test by 38 in VN."}, "notes": ["The spectrum is that of independent particles, without local fields or spin–orbit coupling. The free electrons' damping isn't calculated, but taken as 0.1 eV. The transitions between bands are smeared by 0.1 eV, and their lifetimes, which would smooth peaks and dips, are left out.", "A reflectance is a flat surface's at normal incidence, and the colour is that of its mirror reflection in daylight. They and ε are means over polarisations. The film is free-standing and has that mean ε, and the sunlight is AM1.5G. The sphere is far smaller than the wavelength, and a value for a range is a mean over photon energy.", "r²SCAN puts the filled d bands of Au too high, so any transitions from them begin too low, in a true metal by some tenths of an eV.", "The lowest plasmon is taken as the first energy at which ε₁ rises through zero with an ε₂ under 2, or under 5 if that zero is sharp."], "structure": {"cell": {"a": 4.148, "c": 8.543}, "sites": [["Au", "2a", 0, 0, 0], ["Au", "4d", 0, 0.5, 0.25], ["In", "2b", 0, 0, 0.5]], "relaxed_in": "r²SCAN", "starting_structure": "a calculated one from the Alexandria database"}, "values": {"unscreened_plasma_energy_of_free_electrons_eV": 8.19, "least_unscreened_plasma_energy_over_polarisations_eV": 7.56, "polarisation_of_plasmon_and_onset": "across c", "lowest_plasmon_eV": null, "interband_onset_eV": null, "reflectance_percent": {"450 nm": 67, "550 nm": 74, "633 nm": 78, "650 nm": 79}, "permittivity_at_633_nm": {"ε1": -18, "ε2": 13}, "interband_ε2": {"0.5 eV": 23, "0.75 eV": 8.1, "1 eV": 40, "1.25 eV": 27, "1.5 eV": 20, "2 eV": 12, "3 eV": 6.2, "5 eV": 4.5}, "plasmonic_quality_−ε1/ε2_at_633_nm": 1.4, "colour_CIELAB": {"L*": 89, "a*": 0, "b*": 6, "C*": 6}, "sunlight_absorbed_by_an_opaque_piece_percent": 21, "daylight_through_a_10_nm_film_percent": 30, "width_of_hyperbolic_range_eV": 0.0, "absorption_of_a_small_sphere_in_water_um2_per_um3": {"400 to 700 nm": 20, "700 to 1350 nm": 2.4}, "mean_interband_ε2_from_800_to_2500_nm": 23}, "ground_state": {"method": "r²SCAN", "program": "dft", "energy_above_hull_meV_per_atom": 9, "magnetic_order": "none"}, "notes_on_the_results": {"notes": ["The free electrons' plasma energy is 8.19 eV (8.5 across c and 7.6 along c). The plasmon is given for light polarised across c, where the crystal conducts best. That polarisation's ε₁ first rises through zero at 5.28 eV, but with an ε₂ of 4.6 that is too damped to count as a plasmon. With such a loss a zero counts only if its width is under a fifth of its energy, and this one's width is more than that energy. That polarisation has no plasmon up to 23 eV.", "Up to 8 eV, the mean ε₂ of the transitions between bands has a local peak of 42 at 1.1 eV. For light polarised across c, the ε₂ of the transitions between bands is already over 1 at 0.3 eV, the lowest energy that is looked at, so no onset is given.", "The absorption of a small sphere of it in water has no strong, clear peak between 0.5 and 5 eV, but rises to 83 μm² per μm³ by 5 eV. The sphere's plasmon needs ε₁ near −3.5 and a small ε₂.", "From 5.29 eV to 5.44 eV, ε₁ is negative for one polarisation and positive for another. But to count as hyperbolic it has to be larger in size than ε₂ in both, and no such range is 0.05 eV wide. Within that stretch it comes nearest at 5.39 eV, where ε is 0.18 + 4.6i across c and −0.16 + 4.1i along c.", "The remaining notes are on the crystal's structure and ground state.", "Another structure of this formula, a measured one (COD 1510500) in space group Pmmn, lies 8 meV per atom below the crystal."]}, "run_times": {"this_property": ["r²SCAN single point with independent-particle optics (4 atoms, 864 k-points, 59 bands, k·p interpolation between the k-points): 30 s on 4 vCPUs (AMD EPYC)."]}}